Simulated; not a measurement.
{"series": "Permittivity and gap: perovskite SrMO₃ with 1 Cd for Sr in 8 formula units, stress-free", "what_changes": "M", "about": "These values are gathered from the members' own records, and the series may have further members that aren't given here. A pair of members is compared in the methods that have both. The methods disagree on it if two put it in opposite orders, each by more than any stated margin, and it's otherwise too close to tell if one is within that margin. Signs are counted likewise. A percentage is null where the mean size is within the margin. Agreement between methods doesn't show that they're right.", "quantities": [{"quantity": "1000 over the mean static permittivity", "methods_and_checks": [{"for": ["Hf", "Zr"], "about": "DFT in VASP at 0 K, in small ordered cells, from structures that the learned potential PET-MAD proposed. Each functional has its own relaxations. A ferroelectric cell's permittivity is that of one frozen domain. So a dopant or strain that makes it more polar can lower it here, and yet raise it at room temperature, by bringing the Curie point nearer. No such permittivity has a check against measurements. Of the checks against measurements that bear on such cells, r²SCAN+rVV10 passed 2 and missed 1, as the members' records say. It missed the check of changes with doping and alloying. A doped cell is one arrangement in one shape of cell, either of which can decide the sign of a change."}, {"for": ["Ti"], "about": "DFT in VASP at 0 K, in small ordered cells, from structures that the learned potential PET-MAD proposed. Each functional has its own relaxations. A ferroelectric cell's permittivity is that of one frozen domain. So a dopant or strain that makes it more polar can lower it here, and yet raise it at room temperature, by bringing the Curie point nearer. No such permittivity has a check against measurements. Of the checks against measurements that bear on such cells, r²SCAN+rVV10 passed 2 and missed 3, as the members' records say. It missed the check of changes with doping and alloying. A doped cell is one arrangement in one shape of cell, either of which can decide the sign of a change. Undoped SrTiO₃ is slightly ferroelectric here in r²SCAN+rVV10 and PBEsol, but not in the LDA, so a change that undoes this can raise its permittivity. The real crystal isn't polar even when cold, because of its ions' quantum motion, which is left out here."}], "members": [{"member": "Hf", "r²SCAN+rVV10": 28.9, "PBEsol": 21.8, "LDA": 19.9}, {"member": "Ti", "note": "By formal charges, its ions' shifts give a polarisation in µC/cm² of 9.6 in r²SCAN+rVV10, 12.1 in PBEsol and 0 in the LDA. Its own record lists a doubt.", "r²SCAN+rVV10": 2.6, "PBEsol": 3.0, "LDA": 1.3}, {"member": "Zr", "note": "By formal charges, its ions' shifts give a polarisation in µC/cm² of 2.3 in r²SCAN+rVV10, 2.8 in PBEsol and 2.8 in the LDA. Its own record lists a doubt.", "r²SCAN+rVV10": 28.1, "PBEsol": 26.3, "LDA": 30.4}], "agreement": {"margin": 0.4, "all methods": {"on_each_member's_sign": {"agree": 3, "disagree": 0}, "on_each_pair's_order": {"agree": 2, "disagree": 1}}, "PBEsol against r²SCAN+rVV10": {"on_each_member's_sign": {"agree": 3, "disagree": 0}, "on_each_pair's_order": {"agree": 2, "disagree": 1}, "mean_difference": -2.83, "mean_absolute_difference_as_percent_of_the_mean_size": 15.6, "mean_absolute_difference_in_changes_between_members_as_percent_of_their_mean_size": 28.5}, "LDA against r²SCAN+rVV10": {"on_each_member's_sign": {"agree": 3, "disagree": 0}, "on_each_pair's_order": {"agree": 2, "disagree": 1}, "mean_difference": -2.67, "mean_absolute_difference_as_percent_of_the_mean_size": 21.1, "mean_absolute_difference_in_changes_between_members_as_percent_of_their_mean_size": 43.0}}}, {"quantity": "the permittivity between fields of ±1 MV/cm along the most polarisable axis", "methods_and_checks": [{"for": ["Hf", "Zr"], "about": "DFT in VASP at 0 K, in small ordered cells, from structures that the learned potential PET-MAD proposed. Each functional has its own relaxations. For such cells it has no check against measurements. A doped cell is one arrangement in one shape of cell, either of which can decide the sign of a change."}, {"for": ["Ti"], "about": "DFT in VASP at 0 K, in small ordered cells, from structures that the learned potential PET-MAD proposed. Each functional has its own relaxations. Of the checks against measurements that bear on such cells, r²SCAN+rVV10 passed none and missed 1, as the members' records say. A doped cell is one arrangement in one shape of cell, either of which can decide the sign of a change."}], "members": [{"member": "Hf", "r²SCAN+rVV10": 35.5, "PBEsol": 48.2, "LDA": 51.3}, {"member": "Ti", "note": "Its own record lists a doubt.", "r²SCAN+rVV10": 207.0, "PBEsol": 211.0, "LDA": 174.0}, {"member": "Zr", "note": "Its own record lists a doubt.", "r²SCAN+rVV10": 36.6, "PBEsol": 39.0, "LDA": 33.6}], "agreement": {"margin": 5.2, "all methods": {"on_each_member's_sign": {"agree": 3, "disagree": 0}, "on_each_pair's_order": {"agree": 2, "disagree": 0, "too_close_to_tell": 1}}, "PBEsol against r²SCAN+rVV10": {"on_each_member's_sign": {"agree": 3, "disagree": 0}, "on_each_pair's_order": {"agree": 2, "disagree": 0, "too_close_to_tell": 1}, "mean_difference": 6.37, "mean_absolute_difference_as_percent_of_the_mean_size": 6.8, "mean_absolute_difference_in_changes_between_members_as_percent_of_their_mean_size": 6.0}, "LDA against r²SCAN+rVV10": {"on_each_member's_sign": {"agree": 3, "disagree": 0}, "on_each_pair's_order": {"agree": 2, "disagree": 0, "too_close_to_tell": 1}, "mean_difference": -6.73, "mean_absolute_difference_as_percent_of_the_mean_size": 18.6, "mean_absolute_difference_in_changes_between_members_as_percent_of_their_mean_size": 28.5}}}, {"quantity": "the gap, in eV", "methods_and_checks": ["DFT in VASP at 0 K, in small ordered cells, from structures that the learned potential PET-MAD proposed. Each functional has its own relaxations, but for the hybrids and any G₀W₀, which are on the r²SCAN+rVV10 structures. Of the checks against measurements that bear on such cells, HSE06 passed 1 and missed none, as the members' records say. A doped cell is one arrangement in one shape of cell, either of which can decide the sign of a change."], "members": [{"member": "Hf", "r²SCAN+rVV10": 4.63, "PBEsol": 4.02, "LDA": 4.2, "HSE06": 5.7, "dielectric-dependent hybrid": 6.16}, {"member": "Ti", "note": "Its own record lists a doubt.", "r²SCAN+rVV10": 2.52, "PBEsol": 2.17, "LDA": 2.12, "HSE06": 3.64, "dielectric-dependent hybrid": 3.54}, {"member": "Zr", "note": "Its own record lists a doubt.", "r²SCAN+rVV10": 4.24, "PBEsol": 3.7, "LDA": 3.75, "HSE06": 5.29, "dielectric-dependent hybrid": 5.67}], "agreement": {"margin": 0.02, "all methods": {"on_each_member's_sign": {"agree": 3, "disagree": 0}, "on_each_pair's_order": {"agree": 3, "disagree": 0}}, "PBEsol against r²SCAN+rVV10": {"on_each_member's_sign": {"agree": 3, "disagree": 0}, "on_each_pair's_order": {"agree": 3, "disagree": 0}, "mean_difference": -0.5, "mean_absolute_difference_as_percent_of_the_mean_size": 13.2, "mean_absolute_difference_in_changes_between_members_as_percent_of_their_mean_size": 12.3}, "LDA against r²SCAN+rVV10": {"on_each_member's_sign": {"agree": 3, "disagree": 0}, "on_each_pair's_order": {"agree": 3, "disagree": 0}, "mean_difference": -0.44, "mean_absolute_difference_as_percent_of_the_mean_size": 11.6, "mean_absolute_difference_in_changes_between_members_as_percent_of_their_mean_size": 4.3}, "HSE06 against r²SCAN+rVV10": {"on_each_member's_sign": {"agree": 3, "disagree": 0}, "on_each_pair's_order": {"agree": 3, "disagree": 0}, "mean_difference": 1.08, "mean_absolute_difference_as_percent_of_the_mean_size": 28.4, "mean_absolute_difference_in_changes_between_members_as_percent_of_their_mean_size": 3.3}, "dielectric-dependent hybrid against r²SCAN+rVV10": {"on_each_member's_sign": {"agree": 3, "disagree": 0}, "on_each_pair's_order": {"agree": 3, "disagree": 0}, "mean_difference": 1.33, "mean_absolute_difference_as_percent_of_the_mean_size": 34.9, "mean_absolute_difference_in_changes_between_members_as_percent_of_their_mean_size": 24.2}}}]}